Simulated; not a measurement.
{"formula": "Ag2BiZnF8", "space_group": "P2/m", "property": "band gap", "method": {"name": "HSE06, without phonons or spin–orbit coupling, but for the values that name the coupling", "program": "dft", "known_error": "We have no test on such magnets, and in our tests on 44 magnetic insulators of 3d metals HSE06 missed the measured gap by 0.7 eV on average."}, "notes": ["The least direct gap is taken within one spin.", "That is with the moments along c, and is only an estimate, since a magnet's band edges may be other states in the two methods.", "Coordinates of k are in the reciprocal axes of the conventional cell.", "The remaining notes are on the crystal's structure and ground state.", "r²SCAN can choose the wrong magnetic order, or give one to a crystal that really has none."], "caution": "The crystal's structure or ground state is in some doubt; see the notes after the results.", "structure": {"cell": {"a": 4.47, "b": 7.002, "c": 5.442, "beta": 96.62}, "sites": [["Ag", "2i", 0, 0.2665, 0], ["Bi", "1g", 0.5, 0, 0.5], ["Zn", "1h", 0.5, 0.5, 0.5], ["F", "2m", 0.0495, 0, 0.2465], ["F", "2n", 0.1122, 0.5, 0.275], ["F", "4o", 0.4127, 0.2672, 0.7218]], "relaxed_in": "r²SCAN", "starting_structure": "a calculated one from the Alexandria database"}, "values": {"band_gap_eV": 0.45, "gap_type": "indirect", "valence_top_at": "zone-boundary point k = (0.5, 0.5, 0)", "conduction_bottom_at": "zone-boundary point k = (0, 0.5, 0.5)", "least_direct_gap_eV": 0.58, "least_direct_gap_at": "zone-boundary point k = (0.5, 0.5, −0.5)", "band_gap_with_spin_orbit_eV": 0.45, "sizes_of_the_largest_moments_within_atomic_spheres_μB": {"Ag": 0.34}}, "ground_state": {"method": "r²SCAN", "program": "dft", "energy_above_hull_meV_per_atom": 78, "band_gap_eV": 0.14, "band_gap_with_spin_orbit_eV": 0.15, "magnetic_order": "ferromagnetic", "kind_of_order_is_decided_in_this_method": false}, "notes_on_the_results": {"notes": ["Both edges belong to the minority spin.", "Spin–orbit coupling doesn't change the gap in r²SCAN on this structure, and so is taken not to change HSE06's.", "The coupling changes the ground state's gap, and its direct gaps on average, by so little that the bands are taken not to be inverted by it.", "The remaining notes are on the crystal's structure and ground state.", "The magnetic order is undecided, since the lowest states are too close to rank with confidence.", "The gap depends on the order: in r²SCAN and on the same k-points, another state, with opposed spins and no net moment, has a gap that is 0.10 eV wider."]}, "run_times": {"this_property": ["HSE06 single point with band energies, 2 runs (12 atoms, 40 k-points, bands at 5 k-points, spin-polarised): 34 to 41 s each on 16 vCPUs (AMD EPYC).", "PBEsol+U single point, 2 runs (12 atoms, 20 k-points, spin-polarised): 8 to 12 s each on 4 vCPUs (AMD EPYC).", "PBEsol+U search for the lowest filling of the orbitals (12 atoms, 20 k-points, spin-polarised, light settings): 10 s on 4 vCPUs (AMD EPYC).", "HSE06 single point with band energies (12 atoms, 40 k-points, bands at 5 k-points, spin-polarised): 2.2 min on 16 vCPUs (AMD EPYC).", "Together these used 58 vCPU-minutes."]}}